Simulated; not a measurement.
{"formula": "La6MgGa", "space_group": "I4/mmm", "property": "orbital make-up of the electronic states", "method": {"name": "r²SCAN, with Löwdin's projections of the states", "program": "our DFT code", "known_error": "In our tests on 61 crystals, our DFT code and VASP agreed within 0.05 eV on a centre and 1 point on a share nine times in ten, but another choice of orbitals often changes a share by 10 to 60% of itself, and typically moves a centre by 0.1 eV, or by 0.3 for an early metal's d and 0.7 for a metal's p."}, "notes": ["Our DFT code projects the states on free atoms' orbitals, made orthogonal by Löwdin's method, and our own script averages over energy, so counts and shares are approximate.", "A shell's centre is the mean energy of the middle 80% of its filled states, over all its element's atoms, and its marks are the means around their 10% and 90% points. Its count includes its share of the bonds, so a formally empty shell has one too.", "Energies are from the Fermi level, and states are counted down to −12 eV, or −17 for La 5d, Ga 4s and Ga 4p. A shell may have gaps between its marks, so its centre is a mean and needn't be a level. Weight in a distant band can pull a mark far out, and the centre too.", "Densities of states are of both spins, and are converged to about 5%, except beside narrow peaks and in dips. Those at the Fermi level are averaged over about 0.1 eV, so beside a steep edge they take in its tail.", "The rest of the states lies in shells that aren't named, such as most elements' outer s, or in no orbital, as between the atoms. Most metals' empty p shells aren't projected on, so their neighbours' counts and shares take in part of that weight.", "The d shell of La is wide enough to take in part of the neighbours' states, so its weight in the filled states and at the Fermi level can be too high.", "The f shell of La is empty in the free atom, so its count is mixed in from other states, and its weight in the filled states and at the Fermi level depends much on the projection.", "The remaining notes are on the crystal's structure and ground state.", "r²SCAN can give a metal moments that are too large, or that the real one lacks, and can choose the wrong order."], "values": {"filled_shells": {"La 5d": {"electrons_per_atom": 2.3, "centre_eV": -1.05, "lower_mark_eV": -2.5, "upper_mark_eV": -0.3}, "La 4f": {"electrons_per_atom": 0.1, "centre_eV": -0.7, "lower_mark_eV": -1.7, "upper_mark_eV": -0.1}, "Ga 4s": {"electrons_per_atom": 1.3, "centre_eV": -5.87, "lower_mark_eV": -6.1, "upper_mark_eV": -4.8}, "Ga 4p": {"electrons_per_atom": 2.2, "centre_eV": -1.39, "lower_mark_eV": -2.7, "upper_mark_eV": -0.3}}, "states_at_the_fermi_level_per_eV_per_atom": 0.82, "mean_states_per_eV_per_atom_in_ranges_from_the_fermi_level": {"−1.5 to 0 eV": 1.16, "−0.3 to 0 eV": 0.83, "0 to 0.3 eV": 0.89, "0 to 1.5 eV": 1.45}, "shares_at_the_fermi_level_percent": {"La 5d": 68, "Ga 4p": 10, "La 4f": 9, "the rest": 12}, "states_at_the_fermi_level_per_eV_per_atom_of_its_element": {"La 5d": 0.74, "La 4f": 0.098, "Ga 4s": 0.02, "Ga 4p": 0.66}}, "structure": {"cell": {"a": 5.506, "c": 17.849}, "sites": [["La", "4e", 0, 0, 0.2503], ["La", "8g", 0, 0.5, 0.105], ["Mg", "2a", 0, 0, 0], ["Ga", "2b", 0, 0, 0.5]], "relaxed_in": "r²SCAN", "starting_structure": "a calculated one from the Alexandria database"}, "ground_state": {"method": "r²SCAN", "program": "our DFT code", "energy_above_hull_meV_per_atom": 33, "magnetic_order": "antiferromagnetic"}, "notes_on_the_results": {"notes": ["Within 1.5 eV of the Fermi level the density of states, per eV and atom and averaged over about 0.1 eV, is highest (3.16) at the upper end of that range. Within 1.5 eV of the Fermi level it is lowest (0.76) at −0.10 eV."]}, "run_times": {"this_property": ["Our DFT code, r²SCAN single point with density of states, 2 runs (16 atoms, 147 k-points, 576-point k-mesh for the density of states, spin-polarised): 2.0 to 2.2 min each on 16 vCPUs (AMD EPYC)."]}}